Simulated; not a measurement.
{"formula": "La4InSbS9", "space_group": "P4_12_12", "property": "relaxed structure and ground state", "method": {"name": "PBE", "program": "dft", "in_general": "The crystal is relaxed with density functional theory in a plane-wave PAW code, using PBE, a GGA functional, with spin. DFT starts from a learned potential's guess (PET-MAD or PET-OMat) where that lies near the starting structure, and from the starting structure too where the guess goes far. A few collinear magnetic orders are tried wherever a moment survives, and the relaxation keeps the starting symmetry unless such an order lowers it. All this is at 0 K, for perfectly ordered crystals, without zero-point energy, spin–orbit coupling, a Hubbard U or long-range dispersion forces."}, "values": {"volume_Å3_per_atom": 25.58, "density_g_per_cm3": 4.68, "formation_energy_eV_per_atom": -1.624, "band_gap_eV": 2.26, "least_direct_gap_eV": 2.27, "magnetic_order": "none"}, "structure": {"cell": {"a": 10.388, "c": 28.449}, "sites": [["La", "8b", -0.0006, 0.2336, 0.199], ["La", "8b", 0.0095, 0.3498, 0.0514], ["La", "8b", 0.0566, 0.7266, 0.9067], ["La", "8b", 0.0591, 0.2731, 0.91], ["In", "8b", 0.012, 0.7959, 0.0464], ["Sb", "8b", 0.0118, 0.1349, 0.6937], ["S", "4a", 0.179, 0.179, 0], ["S", "4a", 0.8072, 0.8072, 0], ["S", "8b", 0.0047, 0.6035, 0.0982], ["S", "8b", -0.0023, 0.4965, 0.7164], ["S", "8b", 0.0036, 0.9831, 0.103], ["S", "8b", 0.0121, 0.1709, 0.7881], ["S", "8b", 0.022, 0.8105, 0.8], ["S", "8b", 0.1745, 0.7016, 0.6256], ["S", "8b", 0.1858, 0.2988, 0.1271], ["S", "8b", 0.1973, 0.7984, 0.5062]], "relaxed_in": "PBE", "starting_structure": "a measured one from the Crystallography Open Database", "before_relaxation": {"space_group": "P4_12_12", "cell": {"a": 10.273, "c": 28.312}, "sites": [["La", "8b", 0.003, 0.2319, 0.1991], ["La", "8b", 0.0104, 0.3518, 0.0524], ["La", "8b", 0.0558, 0.729, 0.9082], ["La", "8b", 0.0597, 0.2759, 0.9116], ["In", "8b", 0.0129, 0.7966, 0.0472], ["Sb", "8b", 0.0072, 0.1386, 0.6942], ["S", "4a", 0.1834, 0.1834, 0], ["S", "4a", 0.8107, 0.8107, 0], ["S", "8b", 0.002, 0.6059, 0.0987], ["S", "8b", 0.0032, 0.4964, 0.7182], ["S", "8b", 0.0053, 0.986, 0.1022], ["S", "8b", 0.0075, 0.1763, 0.7883], ["S", "8b", 0.017, 0.8143, 0.8001], ["S", "8b", 0.1757, 0.7026, 0.6264], ["S", "8b", 0.1895, 0.2988, 0.1275], ["S", "8b", 0.194, 0.7945, 0.5035]]}}, "measured": ["The calculation began from the structure of COD 4117406 (Zhao et al., Journal of the American Chemical Society, 2012, doi:10.1021/ja2109008)."], "notes_on_the_results": {"notes": ["Relaxed La₄InSbS₉: space group P4_12_12, 120 atoms in the primitive cell, 25.58 Å³ per atom, 4.68 g/cm³", "Neighbours: La1 has 8 S (6 at 2.84 to 2.95 and 2 at 3.58 Å) [1 more S at 3.77 Å]. La2 has 8 S (6 at 2.86 to 2.95 and 2 at 3.74 to 3.77 Å) [1 more S at 4.08 Å]. La3 has 8 S (7 at 2.87 to 3.18 and 1 at 3.80 Å). La4 has 7 S (6 at 2.85 to 3.01 and 1 at 3.66 Å) [1 more S at 3.89 Å]. In has 4 S at 2.47 to 2.52 Å [InS₄ tetrahedron, angles 104 to 114°]. Sb has 4 S at 2.47 to 2.86 Å [SbS₄, all to one side, with angles of 80 to 162°]. S1 has 4 La (2 at 2.90 and 2 at 3.01 Å). S2 has 2 In at 2.51 Å (111° apart) and 4 La (2 at 3.58 and 2 at 3.80 Å). S3 has 1 In at 2.48 Å and 3 La (1 at 2.94, 1 at 2.95 and 1 at 2.96 Å). S4, S8 and S9 have 4 La at 2.84 to 2.97 Å. S5 has 1 In at 2.52 Å, 1 Sb at 2.86 Å and 2 La at 2.93 and 2.99 Å. S6 has 2 Sb at 2.49 and 2.71 Å and 3 La (1 at 2.93, 1 at 3.66 and 1 at 3.74 Å). S7 has 1 Sb at 2.47 Å and 3 La (1 at 2.92, 1 at 2.95 and 1 at 3.18 Å). S10 has 1 In at 2.47 Å and 3 La (1 at 2.94, 1 at 3.01 and 1 at 3.58 Å). The shortest La–Sb distance is 3.83 Å and Sb–Sb 3.86 Å.", "Formation energy: −1.624 eV per atom, from double hcp La (space group P6_3/mmc), tetragonal In (space group I4/mmm), rhombohedral Sb (space group R-3m) and orthorhombic S₈ (space group Fddd).", "Magnetism: no moments survive from a start with parallel spins.", "Band gap (PBE): 2.26 eV, indirect, from Γ to M. The least direct gap is 2.27 eV, at Γ."]}, "run_times": {"this_calculation": ["The learned potential PET-MAD, first guess at the structure, which DFT may not use (120 atoms): 14 s on 4 vCPUs (Intel Xeon).", "PBE single point, 2 runs (120 atoms): 3.2 min (16 k-points) and 3.8 min (9 k-points, spin-polarised) on 16 vCPUs.", "PBE relaxation (120 atoms, 9 k-points, 7 steps): 2.0 min on 16 vCPUs (Intel Xeon).", "PBE single point with band energies, 2 runs (120 atoms, 9 k-points): 2.5 min (bands at 9 k-points) and 3.2 min (bands at 12 k-points) on 16 vCPUs (AMD EPYC).", "Together these used 3.9 vCPU-hours."]}}